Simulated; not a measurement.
{"material": "amorphous MgAl₂O₄", "defect": "interstitial Cl", "method": "These results are calculated by density functional theory, in the hybrid HSE06 unless a key names another functional. The film is modelled by 6 periodic cells, with no surface, which were chosen from 8 for a low energy and a wide gap. First the learned potential PET-MAD-S 1.6 quenched them from the melt at about 60 K/ps, with springs to keep hot anions from pairing. r²SCAN then aged each by keeping whichever of over 100 local disturbances lowered it, and r²SCAN+rVV10 relaxed it to zero stress. Plain r²SCAN then relaxed its atoms once more. Each site is a random hollow of a cell. The film only relaxes about the defect, and isn't melted or annealed with it, so an impurity that was there during growth may be bonded otherwise. The search can move the defect by a bond or more, and to another place at each charge. Our plane-wave PAW DFT code relaxed each charge at fixed volume and spin, first in r²SCAN (500 eV) from distorted starts and from the neighbouring charges' structures, and then in HSE06 (450 eV) from the best of those, at the k-point (¼, ¼, ¼), with Γ too for the band edges. Spin–orbit coupling and zero-point motion are left out. Charged cells have Kumagai and Oba's correction, and vertical levels that of Gake et al., both in our own code, with the film's dielectric constants from perturbation theory in r²SCAN, at Γ in one to three of its cells.", "known_error": "In our tests, mostly on vacancies, H and main-group guests in oxides and nitrides, a site's thermodynamic level in HSE06 moved by 0.05 eV in VASP at the same structures (root mean square), by 0.2 in a cell four times as large, and by 0.2 with 60% more starts, which moved a mean of six sites by 0.1. Most hardly moved, and a few by 1 eV or more. Those starts moved HSE06's vertical levels by 0.4 eV, and formation energies in both HSE06 and r²SCAN by 0.2, apart from two sites in Si₃N₄. Where we compared them, HSE06's gaps of such cells lay from about 1.5 eV under measured ones (SiO₂ and AlN) to about 1 over (Nb₂O₅), so whether a level near an edge is in a real film's gap isn't settled.", "check_against_measurements": "In HSE06, eleven vertical levels in amorphous oxides were 0.9 eV from measured absorption, photoemission and detrapping energies (root mean square), which misses our bar of 0.6, though an absorption also has the attraction that these leave out. The error in a change was 1.2 eV, against 2.1 for predicting none. HSE06's thermodynamic levels in two silicate glasses failed against redox potentials in melts: under 80% of pairs were in order, and changes were worse than predicting none. A melt compensates each charge and these cells don't, and the errors follow the defect's charge, by about 1 eV for each unit.", "definitions": "A level is the Fermi level at which two relaxed charges are equal in energy, whatever barrier lies between them. A vertical level keeps the atoms of its first charge, and has no attraction between electron and hole. Each method's edges are its own highest filled and lowest empty levels of the same cell with nothing added. They can be tail states, and they and the film's own traps can lie on the miscoordinated atoms that a fast quench leaves. U is the level at which a charge gains an electron less that at which it loses one. It is given only at sites where every carrier is on or beside the defect, so its mean needn't be the difference of the mean levels. A carrier counts as spread if under about half of it lies in a sphere of 15 atoms' volume. So small a cell can't hold a shallow, hydrogen-like state. A state with no unpaired electron is spin-restricted. Each method has its own state of each charge, which is the lowest that it found, except that one with a spread carrier has to be 0.7 eV lower to count, and one with a carrier trapped elsewhere 0.5 eV. Charges that weren't tried can be lower, as the film itself can trap further carriers. A bond is any contact within 0.45 Å of the covalent radii's sum that no third atom bridges at over 80°. Formation energies have the Fermi level at the method's own valence edge, and exchange atoms with Cl₂ molecules. They leave out what the glass itself gained, where undoing the defect shows a gain. An atom's spin or share is that in its Voronoi cell.", "charges_tried": ["+1", "0", "−1"], "site": "2 of 6", "place_angstrom": [5.05, 3.21, 1.13], "the_host_cells_atoms_by_number_of_bonds_in_r2scan": {"Al": {"4": 19, "5": 10, "6": 1}, "Mg": {"4": 4, "5": 9, "6": 2}, "O": {"3": 37, "4": 21, "5": 2}}, "structure_before_relaxing_made_from_the_r2scan_host": {"lattice_angstrom": [[10.56, -0.087, -0.079], [-0.087, 10.398, -0.064], [-0.079, -0.064, 10.537]], "positions_angstrom": {"Al1": [5.94, 4.64, 3.95], "Al2": [5.95, 8.76, 10.22], "Al3": [5.32, 10.09, 2.38], "Al4": [1.57, 4.06, 5.1], "Al5": [8.89, 0.0, 6.68], "Al6": [9.71, 3.0, 6.85], "Al7": [7.87, 10.24, 4.1], "Al8": [3.29, 1.62, 6.0], "Al9": [7.21, 6.09, 9.44], "Al10": [3.18, 3.06, 10.16], "Al11": [3.85, 9.22, 8.39], "Al12": [7.29, 5.31, 6.71], "Al13": [7.19, 7.39, 4.43], "Al14": [5.62, 9.8, 5.71], "Al15": [7.66, 0.69, 9.35], "Al16": [1.58, 4.3, 8.34], "Al17": [3.23, 5.03, 2.87], "Al18": [1.91, 7.24, 1.39], "Al19": [8.94, 4.17, 0.92], "Al20": [9.5, 0.74, 1.58], "Al21": [7.02, 2.3, 2.41], "Al22": [2.99, 9.63, 4.07], "Al23": [2.11, 7.1, 7.51], "Al24": [0.29, 9.25, 0.01], "Al25": [0.28, 5.65, 2.69], "Al26": [8.62, 8.23, 8.34], "Al27": [1.85, 6.88, 4.58], "Al28": [1.07, 2.92, 1.7], "Al29": [1.96, 0.83, 8.61], "Al30": [5.17, 1.2, 8.77], "Mg31": [10.23, 6.02, 9.62], "Mg32": [6.69, 2.31, 6.57], "Mg33": [3.83, 2.1, 2.9], "Mg34": [4.25, 4.38, 7.03], "Mg35": [10.3, 2.08, 9.4], "Mg36": [4.41, 6.1, 9.24], "Mg37": [8.94, 4.28, 4.41], "Mg38": [4.57, 6.79, 5.51], "Mg39": [6.35, 3.65, 9.91], "Mg40": [0.56, 1.37, 4.51], "Mg41": [9.75, 6.82, 6.17], "Mg42": [5.39, 6.77, 1.65], "Mg43": [0.98, 9.42, 6.35], "Mg44": [2.75, 0.15, 0.73], "Mg45": [10.33, 8.89, 3.32], "O46": [0.87, 0.31, 9.89], "O47": [1.13, 6.06, 8.43], "O48": [6.85, 2.01, 8.51], "O49": [5.71, 8.7, 1.39], "O50": [0.41, 5.51, 4.59], "O51": [5.92, 5.77, 0.06], "O52": [4.77, 2.57, 9.85], "O53": [8.52, 5.19, 10.15], "O54": [1.61, 4.31, 2.65], "O55": [6.11, 6.34, 3.42], "O56": [0.61, 6.15, 0.96], "O57": [1.29, 9.89, 4.38], "O58": [5.68, 4.97, 5.69], "O59": [5.03, 10.1, 7.43], "O60": [9.62, 1.39, 7.53], "O61": [6.12, 9.73, 3.87], "O62": [10.45, 3.32, 0.46], "O63": [2.68, 2.33, 1.16], "O64": [8.12, 0.9, 2.69], "O65": [4.63, 2.36, 6.94], "O66": [4.52, 8.06, 9.48], "O67": [2.53, 2.45, 4.56], "O68": [10.39, 3.8, 8.21], "O69": [9.96, 8.0, 9.45], "O70": [9.0, 1.08, -0.07], "O71": [9.61, 8.75, 6.77], "O72": [0.25, 1.66, 2.55], "O73": [1.13, 7.42, 6.07], "O74": [-0.03, 3.13, 5.34], "O75": [9.53, 0.26, 4.97], "O76": [7.96, 9.85, 8.13], "O77": [8.36, 6.48, 7.75], "O78": [3.07, 4.66, 9.46], "O79": [8.13, 3.71, 6.42], "O80": [8.14, 6.05, 5.21], "O81": [3.52, 0.34, 9.36], "O82": [7.22, 0.48, 5.85], "O83": [3.3, 7.98, 4.54], "O84": [6.11, 8.03, 5.73], "O85": [5.53, 1.43, 2.25], "O86": [2.94, 5.44, 4.57], "O87": [2.28, 4.03, 6.73], "O88": [1.94, 0.85, 6.87], "O89": [2.26, 8.82, 7.86], "O90": [4.11, 0.25, 5.17], "O91": [1.86, 2.53, 9.07], "O92": [3.5, 10.23, 2.47], "O93": [10.05, 9.51, 1.48], "O94": [7.49, 3.19, 0.99], "O95": [1.05, 7.36, 3.04], "O96": [9.29, 4.79, 2.52], "O97": [6.24, 5.06, 8.22], "O98": [1.91, 8.72, 0.55], "O99": [3.41, 6.4, 1.8], "O100": [7.15, 3.38, 3.81], "O101": [6.13, 0.09, 10.0], "O102": [7.28, 7.84, 9.6], "O103": [3.73, 6.42, 7.29], "O104": [4.6, 3.99, 2.98], "O105": [8.44, 8.5, 3.86], "Cl106": [5.05, 3.21, 1.13]}}, "gap_in_hse06_ev": 5.35, "gap_in_r2scan_ev": 4.29, "levels": [{"charges": "+1/0", "above_valence_edge_in_hse06_ev": 1.94, "below_conduction_edge_in_hse06_ev": 3.4, "above_valence_edge_in_r2scan_ev": 0.96}, {"charges": "0/−1", "above_valence_edge_in_hse06_ev": 1.6, "below_conduction_edge_in_hse06_ev": 3.75, "above_valence_edge_in_r2scan_ev": 0.89}, {"charges": "+1/−1", "above_valence_edge_in_hse06_ev": 1.77, "below_conduction_edge_in_hse06_ev": 3.57, "above_valence_edge_in_r2scan_ev": 0.93}], "vertical_levels": [{"from_charge": "+1", "to_charge": "0", "above_valence_edge_in_hse06_ev": 5.22, "below_conduction_edge_in_hse06_ev": 0.13}, {"from_charge": "0", "to_charge": "+1", "above_valence_edge_in_hse06_ev": -0.64, "below_conduction_edge_in_hse06_ev": 5.99, "notes_on_hse06": ["Here it lies within the valence band."]}, {"from_charge": "0", "to_charge": "−1", "above_valence_edge_in_hse06_ev": 3.88, "below_conduction_edge_in_hse06_ev": 1.47}], "u_by_charge_in_hse06_ev": {"0": -0.34}, "states_in_hse06": [{"charge": "+1", "unpaired_electrons": 0, "carriers": "on or beside the defect", "lowest_of_the_charges_tried_at_fermi_levels": "below 1.77 eV", "formation_energy_in_hse06_ev": 0.07, "formation_energy_in_r2scan_ev": 0.76, "correction_included_in_hse06_ev": 0.41, "bonds_of_the_added_Cl": "O at 1.66, Mg at 2.53 Å", "new_bonds_between_anions": ["O51–Cl106 at 1.66 Å"], "unpaired_electrons_tried_in_either_method": [0, 2], "starts": {"HSE06": 1, "r²SCAN": 20}, "largest_force_ev_per_angstrom": 0.015, "relaxed_positions_of_atoms_that_moved_over_0.15_angstrom": {"Al3": [5.3, 10.25, 2.37], "Al9": [7.38, 6.16, 9.38], "Al15": [7.79, 0.62, 9.23], "Al30": [5.25, 1.08, 8.85], "Mg34": [4.07, 4.39, 6.78], "Mg36": [4.46, 6.11, 9.06], "Mg39": [6.59, 3.39, 9.69], "Mg42": [5.13, 7.17, 2.0], "O49": [5.6, 8.88, 1.35], "O51": [5.85, 6.26, 0.22], "O55": [6.01, 6.4, 3.56], "O65": [4.63, 2.49, 6.67], "O66": [4.65, 8.05, 9.35], "O70": [9.1, 0.98, -0.15], "O94": [7.67, 3.02, 0.9], "O97": [6.3, 5.1, 8.42], "O99": [3.33, 6.42, 1.94], "O104": [4.51, 3.96, 3.24], "Cl106": [5.56, 4.81, 0.98]}}, {"charge": "0", "unpaired_electrons": 1, "carriers": "on or beside the defect", "formation_energy_in_hse06_ev": 2.02, "formation_energy_in_r2scan_ev": 1.72, "bonds_of_the_added_Cl": "Mg at 2.54, Al at 2.57, Mg at 2.63 Å", "atoms_with_most_spin": [{"atom": "O51", "spin": 0.6, "from_the_added_atom_angstrom": 2.3, "bonds": "Al at 1.88, Mg at 1.99, Mg at 2.12 Å"}, {"atom": "Cl106", "spin": 0.29}], "unpaired_electrons_tried_in_either_method": [1], "starts": {"HSE06": 2, "r²SCAN": 14}, "largest_force_ev_per_angstrom": 0.013, "relaxed_positions_of_atoms_that_moved_over_0.15_angstrom": {"Al9": [7.39, 6.15, 9.44], "Al10": [3.31, 3.14, 10.16], "Al15": [7.77, 0.59, 9.26], "Al18": [1.88, 7.29, 1.54], "Al30": [5.25, 1.01, 8.83], "Mg31": [10.34, 6.09, 9.72], "Mg34": [4.1, 4.38, 6.9], "Mg36": [4.54, 6.09, 9.12], "Mg39": [6.49, 3.39, 9.71], "Mg42": [5.27, 6.97, 1.86], "O48": [6.89, 1.89, 8.44], "O49": [5.6, 8.81, 1.38], "O51": [6.05, 6.37, 0.13], "O52": [4.78, 2.47, 9.63], "O55": [6.01, 6.35, 3.56], "O58": [5.72, 5.04, 5.83], "O65": [4.65, 2.48, 6.66], "O66": [4.62, 8.04, 9.37], "O67": [2.38, 2.38, 4.56], "O78": [3.18, 4.65, 9.27], "O94": [7.65, 3.09, 0.88], "O97": [6.36, 5.06, 8.42], "O99": [3.35, 6.48, 2.03], "O102": [7.43, 7.9, 9.63], "O104": [4.45, 3.89, 3.47], "Cl106": [5.15, 4.48, 1.0]}}, {"charge": "−1", "unpaired_electrons": 0, "lowest_of_the_charges_tried_at_fermi_levels": "above 1.77 eV", "formation_energy_in_hse06_ev": 3.62, "formation_energy_in_r2scan_ev": 2.62, "correction_included_in_hse06_ev": -0.01, "bonds_of_the_added_Cl": "Al at 2.30, Al at 2.45, Mg at 2.69, Mg at 2.82 Å", "unpaired_electrons_tried_in_either_method": [0], "starts": {"HSE06": 1, "r²SCAN": 9}, "largest_force_ev_per_angstrom": 0.009, "relaxed_positions_of_atoms_that_moved_over_0.15_angstrom": {"Al1": [5.91, 4.6, 4.2], "Al2": [5.99, 8.45, 10.3], "Al9": [7.36, 6.21, 9.56], "Al10": [3.32, 3.1, 10.16], "Al15": [7.72, 0.48, 9.33], "Al18": [1.88, 7.34, 1.58], "Al26": [8.76, 8.23, 8.26], "Al30": [5.25, 0.93, 8.91], "Mg31": [10.37, 6.09, 9.72], "Mg36": [4.58, 6.07, 9.19], "Mg39": [6.46, 3.37, 9.72], "Mg42": [5.28, 6.92, 1.85], "Mg45": [10.22, 8.97, 3.41], "O47": [1.24, 5.95, 8.55], "O48": [6.88, 1.82, 8.5], "O49": [5.58, 8.79, 1.43], "O51": [6.07, 6.56, 0.14], "O52": [4.81, 2.38, 9.72], "O53": [8.66, 5.31, 10.26], "O55": [5.98, 6.31, 3.59], "O58": [5.74, 5.05, 5.91], "O60": [9.7, 1.33, 7.41], "O65": [4.65, 2.49, 6.69], "O67": [2.35, 2.36, 4.55], "O69": [10.13, 8.03, 9.37], "O75": [9.47, 0.21, 4.81], "O76": [8.05, 9.82, 8.0], "O78": [3.32, 4.52, 9.07], "O87": [2.18, 3.93, 6.66], "O95": [0.93, 7.42, 3.16], "O97": [6.42, 5.06, 8.49], "O99": [3.34, 6.57, 2.14], "O101": [6.22, -0.14, 10.01], "O102": [7.52, 7.96, 9.54], "O104": [4.45, 3.86, 3.63], "Cl106": [4.69, 4.41, 1.07]}}]}